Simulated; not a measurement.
{"formula": "CuSnSbO6", "space_group": "P4_2nm", "property": "band gap and magnetic moments under pressure", "method": {"name": "r²SCAN, from cells of slightly less and more volume with the shape and atoms relaxed, at 0 K", "program": "dft", "known_error": "In our tests of r²SCAN on nine mostly stiff crystals without moments, the gap's dE/d ln V was on average 1.0 eV from the measured one and its dE/dP 7 meV per GPa, though a soft crystal's error per GPa can be many times that, and those tests say nothing of a magnet's slopes."}, "notes": ["The slopes leave out spin–orbit coupling, which can change them.", "The remaining notes are on the crystal's structure and ground state.", "r²SCAN can choose the wrong magnetic order, or give one to a crystal that really has none."], "caution": "The crystal's structure or ground state is in some doubt; see the notes after the results.", "values": {"gap_slope_with_pressure_meV_per_GPa": 26.1, "gap_slope_with_log_volume_eV": -5.11, "least_direct_gap_slope_with_log_volume_eV": -5.22, "log_moment_slope_with_log_volume": -0.09, "hydrostatic_bulk_modulus_GPa": 196}, "structure": {"cell": {"a": 4.647, "c": 9.301}, "sites": [["Cu", "2a", 0, 0, 0], ["Sn", "2a", 0, 0, 0.3324], ["Sb", "2a", 0, 0, 0.6663], ["O", "4c", 0.1881, 0.1881, 0.8325], ["O", "4c", 0.1974, 0.1974, 0.5044], ["O", "4c", 0.1969, 0.1969, 0.1628]], "relaxed_in": "r²SCAN", "starting_structure": "a calculated one from the Alexandria database"}, "ground_state": {"method": "r²SCAN", "program": "dft", "energy_above_hull_meV_per_atom": 28, "band_gap_eV": 0.96, "band_gap_with_spin_orbit_eV": 0.96, "magnetic_order": "antiferromagnetic"}, "notes_on_the_results": {"notes": ["With 2% less and more volume (steps of 0.02 in ln V), and the shape and atoms relaxed, in the same magnetic order, the pressure changes by +4.12 and −3.71 GPa, which is a bulk modulus of 196 GPa. Each 1% of volume changes a by 0.40% and c by 0.20%.", "The r²SCAN gap changes by +101 meV when squeezed and by −103 meV when stretched, so dE/d ln V is −5.11 eV and dE/dP is 26.1 meV per GPa.", "The least direct gap changes by +106 meV when squeezed and by −103 meV when stretched, so its dE/d ln V is −5.22 eV and its dE/dP is 26.7 meV per GPa.", "The integral of the spin density's size, which is 0.22 μB per atom, changes by +0.17% when squeezed and by −0.19% when stretched, so d ln m/d ln V is −0.09.", "The remaining notes are on the crystal's structure and ground state.", "Without a U, the gap in r²SCAN of a compound with moments on an open d shell can be several times too narrow."]}, "run_times": {"this_property": ["r²SCAN relaxation in a fixed cell, 7 runs (36 atoms, 90 k-points, spin-polarised): from 54 s (2 steps) to 2.0 min (4 steps) on 16 vCPUs, summing to 10 min.", "r²SCAN single point with band energies, 3 runs (36 atoms, 90 k-points, spin-polarised): from 72 s (bands at 48 k-points) to 1.8 min (bands at 82 k-points) on 16 vCPUs (AMD EPYC), summing to 4.2 min.", "Together these used 3.9 vCPU-hours."]}}